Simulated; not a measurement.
{"formula": "Cd3BeTe4", "space_group": "P-43m", "property": "point defect", "of": {"defect": "N on Te's site"}, "method": {"name": "HSE06 supercell at one k-point, with the atoms held where r²SCAN+rVV10 left them after a search in PBEsol, and corrected for its size", "program": "VASP 6.6.1, with our DFT code for the band gap and the permittivities, and pydefect 0.10.1 for the correction"}, "notes": ["Charges from +3 to −1 were calculated, in a supercell of 48 atoms whose images lie 10.9 Å apart. There, at one mean-value k-point, away from Γ, VASP relaxed 15 defect structures with PBEsol, and then, with r²SCAN+rVV10, the best at each charge that the defect held. A relaxation stops, often at its first step in the second functional, once it is predicted to gain under 4 meV more in the first or 8 meV in the second, and that gain is counted. One that runs out of steps may have up to 50 meV left. The size correction (after Kumagai and Oba) uses a static permittivity of 10.2.", "Only the nearest neighbours are listed, so longer bonds may be left out.", "A shallow level's depth isn't the hybrid's own, since the model takes its mass and permittivity from the study in r²SCAN.", "The remaining notes are on the crystal's structure and ground state.", "The gap in r²SCAN+rVV10 is typically 20 to 30% too narrow, by our tests.", "With spin–orbit coupling a gap in r²SCAN+rVV10 is usually too narrow, so it needn't be nearer the real one than the gap without."], "values": {"host_band_gap_eV": 2.1, "stable_charges": [0, -1], "transition_levels": [{"charges": "0/-1", "above_valence_band_eV": 0.13, "below_conduction_band_eV": 1.97, "kind": "shallow acceptor"}]}, "structure": {"cell": {"a": 6.294}, "sites": [["Cd", "3c", 0, 0.5, 0.5], ["Be", "1a", 0, 0, 0], ["Te", "4e", 0.2278, 0.2278, 0.2278]], "relaxed_in": "r²SCAN+rVV10", "starting_structure": "a calculated one, made by putting other elements into a structure from the Materials Project or the Crystallography Open Database and relaxing it with the learned potential PET-OMat"}, "ground_state": {"method": "r²SCAN+rVV10", "program": "our DFT code", "energy_above_hull_meV_per_atom": 30, "magnetic_order": "none"}, "notes_on_the_results": {"notes": ["VASP then ran HSE06 on two of the defect's structures and on the perfect cell, with the atoms held. Those are the states that were stable in r²SCAN or might become so, and the hybrid hasn't tested any other charge. The valence-band top is the perfect cell's highest level, moved by r²SCAN's step from its k-point to the true top, and the gap of 2.1 eV is HSE06's by our DFT code. These values leave out spin–orbit coupling, which narrows the ground state's gap by 0.26 eV.", "As the Fermi level rises through the gap, the defect's charge goes from 0 to −1. (0/−1) is shallow: no deeper state of its hole was found, and a hydrogen-like model with a calculated band mass of 0.97 free-electron masses binds it by roughly 0.13 eV. No positive state was found to be stable in the gap.", "Counting from the valence-band top, the study from r²SCAN+rVV10's energies, in the same gap, has (0/−1) shallow, about 0.13 eV from the valence-band top by a hydrogen-like model.", "At a charge of −1, it has 1 Be at 1.61 Å and 3 Cd at 2.22 Å, where Te had 1 Be at 2.48 Å and 3 Cd at 2.82 Å, and one Be atom has moved 0.8 Å towards the defect's site."], "on_the_method": {"known_error": "Only two deep acceptors' levels were checked, which were 0.06 and 0.13 eV deeper than measured."}}, "run_times": {"this_property": ["Our DFT code, r²SCAN single point, 2 runs (8 atoms): 6 s (54 k-points) and 12 s (256 k-points) on 4 vCPUs (AMD EPYC).", "Our DFT code, r²SCAN single point with band energies, 2 runs (8 atoms, 54 k-points): 6 s (bands at 8 k-points) and 7 s (bands at 19 k-points) on 4 vCPUs (AMD EPYC).", "Our DFT code, HSE06 single point with band energies (8 atoms, 54 k-points, bands at 2 k-points): 37 s on 16 vCPUs (AMD EPYC).", "Our DFT code, r²SCAN single point with band energies (8 atoms, 5×5×5 k-mesh, bands at 4 k-points): 9 s on 4 vCPUs (AMD EPYC).", "Our DFT code, r²SCAN DFPT Γ-point phonons, permittivity and Born charges with their ground state (8 atoms, 54 k-points, 6×6×6 k-mesh for the density and further k-points of its own for the field's response): 1.8 min on 4 vCPUs (AMD EPYC).", "pydefect, finite-size charge corrections, 18 runs: 2 to 4 s each on 4 vCPUs (AMD EPYC), summing to 49 s.", "Its runs, timed or not, include those on the perfect crystal, and the semilocal search for the defect's structures."]}}